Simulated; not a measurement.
{"formula": "Bi2TiO5", "space_group": "Pnma", "property": "Bader charges", "method": {"name": "r²SCAN, with Bader's analysis of the density", "program": "our DFT code", "known_error": "In our tests on over 100 crystals, our DFT code's and VASP's mean charges of an element differed by 0.01 e in the median, and by about 0.3 e at most, in perchlorates, where our DFT code's match a calculation with all the electrons."}, "notes": ["Sites are numbered by element in the order of the structure's list, and are given only where an element's atoms differ by 0.05 e or more.", "A Bader charge is not an oxidation state: in a salt it's usually smaller, and in an alloy it also counts how the atoms share the space.", "Our own script averages the atoms' charges, and gives any maximum of the density on a bond between two like atoms of a non-metal or metalloid to those atoms.", "The values leave out spin–orbit coupling.", "The remaining notes are on the crystal's structure and ground state.", "With spin–orbit coupling a gap in r²SCAN is usually too narrow, so it needn't be nearer the real one than the gap without."], "caution": "The crystal's structure or ground state is in some doubt; see the notes after the results.", "structure": {"cell": {"a": 11.313, "b": 3.913, "c": 11.049}, "sites": [["Bi", "4c", 0.0807, 0.25, 0.2168], ["Bi", "4c", 0.1386, 0.25, 0.552], ["Ti", "4c", 0.2101, 0.25, 0.8639], ["O", "4c", 0.0107, 0.25, 0.3976], ["O", "4c", 0.0609, 0.25, 0.8159], ["O", "4c", 0.2546, 0.25, 0.0293], ["O", "4c", 0.2525, 0.25, 0.3725], ["O", "4c", 0.3134, 0.25, 0.7308]], "relaxed_in": "r²SCAN", "starting_structure": "a calculated one from the Alexandria database"}, "values": {"mean_charges_e": {"Bi": 2.0, "Ti": 2.26, "O": -1.25}, "charges_of_unlike_sites_e": {"O1": -1.26, "O2": -1.21, "O3": -1.26, "O4": -1.29, "O5": -1.24}, "mean_basin_volumes_Å3": {"Bi": 19.2, "Ti": 7.8, "O": 15.0}}, "ground_state": {"method": "r²SCAN", "program": "our DFT code", "energy_above_hull_meV_per_atom": 37, "magnetic_order": "none"}, "notes_on_the_results": {"notes": ["The remaining notes are on the crystal's structure and ground state.", "Another structure of this formula, one from the Materials Project in space group Cmc2_1, lies 23 meV per atom below the crystal.", "The ground state's band edges weren't searched for again with spin–orbit coupling, so its gap with that may be too wide.", "Without spin–orbit coupling, a wide gap in r²SCAN of an oxide of Bi is typically within about 10% of the measured edge of absorption."]}, "run_times": {"this_property": ["Our DFT code, r²SCAN single point with Bader charges (32 atoms, 90 k-points): 18 s on 16 vCPUs (AMD EPYC)."]}}